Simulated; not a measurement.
{"formula": "Nd2TeS2", "space_group": "P-3m1", "property": "band gap", "method": {"name": "HSE06, without phonons or spin–orbit coupling, but for the values that name the coupling", "program": "our DFT code", "known_error": "In our tests on six semiconductors with 4f electrons in the core, HSE06's gap was narrower than the measured one, mostly an edge of absorption, by 0.35 eV on average and by up to 0.6."}, "notes": ["Real 4f levels can lie within the gap, and absorb light below it.", "The remaining notes are on the crystal's structure and ground state.", "Nd is calculated as trivalent, with its 4f electrons held in the core, so their moment and levels are left out. Its PAW file is pslibrary's, regenerated with an added f projector that was set by agreement with VASP.", "The ground state's values with spin–orbit coupling are our DFT code's without it, plus the changes that VASP finds in r²SCAN, since our DFT code can't add it with our PAW files that hold 4f electrons in the core."], "structure": {"cell": {"a": 4.629, "c": 7.744}, "sites": [["Nd", "2d", "1/3", "2/3", 0.2662], ["Te", "1a", 0, 0, 0], ["S", "2d", "1/3", "2/3", 0.6353]], "relaxed_in": "r²SCAN+rVV10", "starting_structure": "a measured one from the Crystallography Open Database"}, "values": {"band_gap_eV": 2.37, "gap_type": "indirect", "valence_top_at": "Γ", "conduction_bottom_at": "K", "least_direct_gap_eV": 2.75, "least_direct_gap_at": "Γ", "band_gap_with_spin_orbit_eV": 2.28, "least_direct_gap_with_spin_orbit_eV": 2.64}, "ground_state": {"method": "r²SCAN+rVV10", "program": "our DFT code", "energy_above_hull_meV_per_atom": 2, "band_gap_eV": 1.86, "band_gap_with_spin_orbit_eV": 1.76, "magnetic_order_without_4f_moments": "none"}, "notes_on_the_results": {"notes": ["The gap with spin–orbit coupling is HSE06's, less the 0.09 eV that the coupling takes from the gap in VASP's r²SCAN on this structure. That is only an estimate. The least direct gap with it is estimated in the same way. The coupling can't be added in our DFT code, since our PAW files with 4f electrons in the core are only scalar-relativistic."]}, "run_times": {"this_property": ["Our DFT code, HSE06 single point with band energies (5 atoms, 75 k-points, bands at 3 k-points): 34 s on 16 vCPUs (AMD EPYC)."]}}